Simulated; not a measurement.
{"formula": "C8H8BF2LiN2O4", "space_group": "P2_1/m", "property": "relaxed structure and formation energy", "method": {"name": "r²SCAN+rVV10", "program": "dft", "known_error": "On molecular and organic crystals with hydrogen in our tests, none with a Hubbard U, it put 14 formation energies 0.1 eV per atom below their measured enthalpies, and made volumes 5% too small, on average. Its competing phases and elements may have used one too. Put on one zero, their energies agreed within 0.13 meV per atom in nine of ten, but about one magnetic run in fifty ended in another state."}, "notes": ["A learned potential took the relaxation's first steps, and DFT finished it. No distortion of lower symmetry was looked for, except any that an order of spins or orbitals brings, so the crystal may be unstable against one.", "The hull is built from a list of measured and predicted phases of these elements, in the same method. Most of those were relaxed by a learned potential and then loosely by DFT, which in a few left the potential's cell as it was.", "The formation energy leaves out zero-point energy, which matters with so much hydrogen.", "An organic compound can lie far above the hull and still keep, since its bonds change only over high barriers.", "The groups are judged by their atoms' distances, and leave out bonds to metals.", "A label such as C1 counts that element's sites, in the structure's order.", "Our list of phases has no other structure of this formula, so none was compared.", "The gap in r²SCAN+rVV10 is typically 20 to 30% too narrow, by our tests."], "caution": "Some of these results are doubtful; see the notes after them.", "values": {"formation_energy_eV_per_atom": -0.801, "energy_above_hull_meV_per_atom": 227, "cohesive_energy_eV_per_atom": 5.07, "band_gap_eV": 4.21, "gap_is_direct": false, "least_direct_gap_eV": 4.24, "density_g_per_cm3": 1.61, "volume_Å3_per_atom": 10.0, "magnetic_order": "none", "covalent_groups_of_non_metals_per_formula_unit": {"C2BF2O4": 1, "C6H8N2": 1}, "dimensions_of_bonding": 3, "is_polar": false, "nearest_neighbours_Å": {"C–H": 1.09, "C–N": 1.15, "C–O": 1.21, "B–F": 1.38, "Li–N": 2.1}, "neighbours": {"Li": "2 N at 2.10 Å, 2 F at 2.16 and 2.20 Å and 2 O at 2.16 Å [LiN₂F₂O₂ octahedron, angles 81 to 100°]", "B": "2 F at 1.38 Å and 2 O at 1.50 Å", "C1": "1 N at 1.15 Å and 1 C at 1.45 Å (N–C–C 180°)", "C2 and C3": "2 H at 1.09 Å (108° apart) and 2 C at 1.45 to 1.53 Å (C–C–C 112 to 113°)", "C4": "2 O at 1.21 and 1.30 Å (128° apart) and 1 C at 1.53 Å", "O1": "1 C at 1.21 Å and 1 Li at 2.16 Å", "O2": "1 C at 1.30 Å and 1 B at 1.50 Å (C–O–B 109°)", "N": "1 C at 1.15 Å and 1 Li at 2.10 Å", "H1, H2, H3 and H4": "1 C at 1.09 Å", "F1 and F2": "1 B at 1.38 Å and 1 Li at 2.16 to 2.20 Å"}, "lowest_mixture_of_other_formulas": [{"formula": "NH4HCO3", "space_group": "Pccn", "share_of_atoms": 0.324, "formation_energy_eV_per_atom": -0.965, "structure_is_from": "the Materials Project"}, {"formula": "C", "share_of_atoms": 0.275}, {"formula": "NH4B3O5", "space_group": "C2/c", "share_of_atoms": 0.147, "formation_energy_eV_per_atom": -1.793, "structure_is_from": "the Materials Project"}, {"formula": "NH4F", "space_group": "P-43m", "share_of_atoms": 0.124, "formation_energy_eV_per_atom": -0.962, "structure_is_from": "our own calculations"}, {"formula": "LiF", "space_group": "Fm-3m", "share_of_atoms": 0.077, "formation_energy_eV_per_atom": -3.201, "structure_is_from": "the Materials Project"}, {"formula": "NH4BF4", "space_group": "Pnma", "share_of_atoms": 0.044, "formation_energy_eV_per_atom": -1.911, "structure_is_from": "the Materials Project"}, {"formula": "N2", "space_group": "P4_2/mnm", "share_of_atoms": 0.008, "formation_energy_eV_per_atom": -0.047, "structure_is_from": "the Materials Project"}], "energy_above_that_mixture_meV_per_atom": 227}, "structure": {"cell": {"a": 6.195, "b": 15.369, "c": 6.029, "beta": 115.08}, "sites": [["Li", "2e", 0.1846, 0.25, 0.4285], ["B", "2e", 0.6415, 0.25, 0.9575], ["C", "4f", 0.0764, 0.6089, 0.3712], ["C", "4f", 0.1105, 0.5275, 0.03], ["C", "4f", 0.2271, 0.5539, 0.3006], ["C", "4f", 0.4305, 0.2002, 0.1634], ["O", "4f", 0.3341, 0.1568, 0.2631], ["O", "4f", 0.4493, 0.6729, 0.956], ["N", "4f", 0.0425, 0.1524, 0.571], ["H", "4f", 0.0667, 0.5854, 0.9148], ["H", "4f", 0.2443, 0.0092, 0.9956], ["H", "4f", 0.2696, 0.4957, 0.4158], ["H", "4f", 0.393, 0.5895, 0.3446], ["F", "2e", 0.5485, 0.25, 0.7046], ["F", "2e", 0.8874, 0.25, 0.0605]], "relaxed_in": "r²SCAN+rVV10", "before_relaxation": {"source": "a measured one from the Crystallography Open Database", "space_group": "P2_1/m", "cell": {"a": 6.195, "b": 15.649, "c": 6.216, "beta": 113.9}, "sites": [["Li", "2e", 0.19, 0.25, 0.4629], ["B", "2e", 0.6317, 0.25, 0.9801], ["C", "4f", 0.0806, 0.6086, 0.3572], ["C", "4f", 0.1119, 0.5259, 0.0276], ["C", "4f", 0.2288, 0.552, 0.287], ["C", "4f", 0.4284, 0.2011, 0.1899], ["O", "4f", 0.3361, 0.1588, 0.2921], ["O", "4f", 0.4569, 0.6742, 0.9329], ["N", "4f", 0.0341, 0.153, 0.5859], ["H", "4f", 0.0792, 0.5775, 0.9268], ["H", "4f", 0.2326, 0.0101, 0.9983], ["H", "4f", 0.2658, 0.5004, 0.3908], ["H", "4f", 0.3845, 0.5846, 0.3244], ["F", "2e", 0.5373, 0.25, 0.737], ["F", "2e", 0.8745, 0.25, 0.0722]]}}, "measured": ["Measured at 110 K: a = 6.195 Å, b = 15.649 Å, c = 6.216 Å and β = 113.90° (The Journal of Physical Chemistry C, 2013; COD 1511784). The relaxed volume is 5.6% smaller. In the measured cell, the relaxed fractional coordinates put every atom within 0.24 Å of its measured place."], "notes_on_the_results": {"notes": ["Its volume ends 6% smaller than in the measured structure from which it began.", "Through its 2 O, 2 N and 2 F, Li shares corners with 2 B. Through its 2 O and 2 F, B shares corners with 2 Li. That count leaves out C.", "The formation energy is relative to bcc Li, α-rhombohedral B, graphite, O₂ molecules, N₂ molecules, H₂ molecules and F₂ molecules.", "The NH₄F in the mixture lies 11 meV per atom below a measured form, which is in space group P6_3mc (COD 2107259).", "No moments survive from a start with parallel spins.", "The band gap is indirect, from Γ to the zone-boundary point k = (0.5, 0, −0.5). The least direct gap lies at Γ. Here k is in the reciprocal axes of the conventional cell."]}, "run_times": {"relaxation_and_ground_state": ["The learned potential PET-MAD, first guess at the structure, which DFT may not use (52 atoms): 36 s on 4 vCPUs (AMD EPYC).", "r²SCAN+rVV10 single point, 2 runs (52 atoms): 13 s (20 k-points, spin-polarised) and 16 s (72 k-points) on 16 vCPUs (AMD EPYC).", "r²SCAN+rVV10 relaxation (52 atoms, 20 k-points, 13 steps): 35 s on 16 vCPUs (AMD EPYC).", "r²SCAN+rVV10 single point with band energies, 2 runs (52 atoms, 20 k-points): 12 s (bands at 26 k-points) and 15 s (bands at 60 k-points) on 16 vCPUs (AMD EPYC).", "Together these used 27 vCPU-minutes."]}}